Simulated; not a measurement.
{"formula": "Ba2PrSbO6", "space_group": "R-3", "property": "Seebeck coefficient against doping and temperature", "of": {"carriers": "holes"}, "method": {"name": "Boltzmann equation at a constant relaxation time, on r²SCAN's bands with spin–orbit coupling", "program": "VASP 6.6.1 and BoltzTraP2 26.3.1", "known_error": "In our only tests with gaps over 1 eV in r²SCAN, on three oxides and TiCoSb, whose gaps reach 2.2 eV, it fell short of all 14 measured coefficients, typically by a third."}, "notes": ["The bands are VASP's, with its own PAW files, since our DFT code can't give spin–orbit coupling with the PAW files that we made to hold 4f in the core. So their gap without the coupling can differ from the ground state's.", "BoltzTraP2 interpolated the bands from 383 k-points that symmetry leaves distinct, and misses further points near the edges by about 1 meV.", "Each mass is that of one parabolic band with as many holes and the same conductivity or Seebeck coefficient.", "The values without an axis are for grains of all orientations side by side.", "While one sign of carrier conducts, the coefficient depends on how the relaxation time changes with energy, and not on its length. The second set of values has scattering in proportion to the density of states, which in doped crystals missed measurements by more, nearly always falling short, and sometimes had the wrong sign.", "Doping only moves the Fermi level in the static crystal's bands, which is crude at 10²¹ per cm³. Phonon drag and polarons are left out, and whether the crystal can be so doped or so heated isn't calculated.", "The remaining notes are on the crystal's structure and ground state.", "Pr is calculated as trivalent, with its 4f electrons held in the core, so their moment and levels are left out. Its PAW file is pslibrary's, regenerated with an added f projector that was set by agreement with VASP.", "Pr's filled 4f level can really lie above the anions' bands, and narrow the gap greatly.", "The gap in r²SCAN is usually too narrow, unless a real 4f level lies inside it.", "The ground state's values with spin–orbit coupling are our DFT code's without it, plus the changes that VASP finds in r²SCAN, since our DFT code can't add it with our PAW files that hold 4f electrons in the core."], "caution": "Some of these results are doubtful; see the notes after them.", "structure": {"cell": {"a": 6.116, "c": 14.831}, "sites": [["Ba", "6c", 0, 0, 0.2514], ["Pr", "3a", 0, 0, 0], ["Sb", "3b", 0, 0, 0.5], ["O", "18f", 0.0296, 0.4686, 0.2441]], "relaxed_in": "r²SCAN", "starting_structure": "a calculated one from the Materials Project"}, "values": {"net_doping_per_cm3": [1e+18, 1e+19, 1e+20, 1e+21], "seebeck_coefficient_microvolt_per_K": {"300 K": [784, 586, 388, 192], "600 K": [844, 645, 447, 249], "900 K": [882, 684, 485, 288]}, "seebeck_coefficient_with_scattering_by_density_of_states_microvolt_per_K": {"300 K": [747, 549, 351, 158], "600 K": [820, 622, 424, 229], "900 K": [871, 673, 475, 279]}, "seebeck_coefficient_by_axis_microvolt_per_K": {"a": {"300 K": [784, 586, 388, 192], "600 K": [841, 642, 444, 246], "900 K": [878, 680, 481, 284]}, "c": {"300 K": [785, 587, 389, 193], "600 K": [849, 651, 453, 255], "900 K": [889, 690, 492, 295]}}, "conductivity_over_relaxation_time_1e18_per_ohm_m_s": {"300 K": [0.0072, 0.072, 0.72, 7.1], "600 K": [0.006, 0.06, 0.59, 5.8], "900 K": [0.0051, 0.051, 0.51, 4.9]}, "conductivity_over_relaxation_time_by_axis_1e18_per_ohm_m_s": {"a": {"300 K": [0.0072, 0.072, 0.72, 7.1], "600 K": [0.0059, 0.059, 0.59, 5.7], "900 K": [0.0049, 0.049, 0.49, 4.8]}, "c": {"300 K": [0.0072, 0.072, 0.72, 7.1], "600 K": [0.0061, 0.061, 0.61, 5.9], "900 K": [0.0054, 0.054, 0.54, 5.2]}}, "fermi_level_below_the_valence_band_top_eV": {"300 K": [-0.18, -0.12, -0.06, 0.01], "600 K": [-0.4, -0.28, -0.16, -0.04], "900 K": [-0.65, -0.47, -0.29, -0.1]}, "conductivity_mass_in_electron_masses": {"300 K": [3.9, 3.9, 3.9, 4.0], "600 K": [4.7, 4.7, 4.7, 4.9], "900 K": [5.5, 5.5, 5.6, 5.7]}, "seebeck_mass_in_electron_masses": {"300 K": [9.5, 9.5, 9.5, 9.0], "600 K": [7.5, 7.5, 7.5, 7.3], "900 K": [6.7, 6.7, 6.7, 6.6]}, "highest_power_factor_over_relaxation_time_1e10_W_per_m_K2_s": {"300 K": 26, "600 K": 36, "900 K": 41}, "doping_at_that_power_factor_per_cm3": {"300 K": 1e+21, "600 K": 1e+21, "900 K": 1e+21}, "seebeck_coefficient_at_that_power_factor_microvolt_per_K": {"300 K": 192, "600 K": 249, "900 K": 288}, "gap_of_these_bands_eV": 4.75}, "ground_state": {"method": "r²SCAN", "program": "our DFT code", "energy_above_hull_meV_per_atom": 0, "magnetic_order_without_4f_moments": "none"}, "notes_on_the_results": {"notes": ["The bands have a gap of 4.75 eV, against a gap of 4.75 eV without spin–orbit coupling. The 4f electrons of Pr are held in the core. That leaves out their moments, which would scatter the carriers, and their levels, which may lie in the gap and trap them.", "Within 0.3 eV of their top, the valence bands have maxima at the zone-boundary point k = (0, 0.5, 1) (3 valleys) and at Γ (one valley, shared by 2 bands, 0.11 eV lower). Here k is in the reciprocal axes of the conventional cell. Valleys with a barrier of under 15 meV between them count as one.", "The highest power factor is sought among the dopings of 10¹⁷ to 10²¹ per cm³ that give the coefficient the carriers' own sign, and leave the Fermi level within 0.5 eV of the gap. At 300, 600 and 900 K it is still rising at one of those limits."]}, "run_times": {"this_property": ["VASP, r²SCAN single point, 2 runs (10 atoms): 77 s (3×3×3 k-mesh, light settings) and 3.5 min (5×5×5 k-mesh) on 4 vCPUs (AMD EPYC).", "VASP, r²SCAN single point with band energies (10 atoms, 4×4×4 k-mesh, bands at 108 k-points): 13 min on 4 vCPUs (AMD EPYC).", "VASP, r²SCAN+SOC single point with band energies, 3 runs (10 atoms, 4×4×4 k-mesh): from 8.6 min (bands at 40 k-points) to 37 min (bands at 210 k-points) on 16 vCPUs (AMD EPYC), summing to 76 min.", "BoltzTraP2, band interpolation and Boltzmann transport (10 atoms, 32 bands, 383 irreducible k-points): 14 s on 4 vCPUs (AMD EPYC).", "BoltzTraP2, band interpolation and search for valleys (10 atoms, 32 bands, 383 irreducible k-points): 5 s on 4 vCPUs (AMD EPYC).", "Together these used 21 vCPU-hours."]}}